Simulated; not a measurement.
{"formula": "SrCuSeF", "space_group": "P4/nmm", "property": "point defect", "of": {"defect": "F on Se's site"}, "method": {"name": "r²SCAN supercell at one k-point, searched from several starting structures in PBEsol, corrected for its size, and set against HSE06's band edges", "program": "VASP 6.6.1, with our DFT code for the band edges and the permittivity, and pydefect 0.10.1 for the correction", "known_error": "This sort of defect wasn't checked systematically, but donors' levels deeper than 0.1 eV were 0.4 eV from measured ones on average, and anion vacancies' 0.6 eV; formation energies were 0.5 eV off for Schottky and Frenkel pairs, nearly all in halides, and a like calculation of neutral oxygen vacancies was 0.8 eV off."}, "notes": ["Charges from +1 to −1 were calculated, in a supercell of 64 atoms whose images lie 11.5 Å apart. There, at one mean-value k-point, away from Γ, VASP relaxed eleven defect structures with PBEsol, and then, with r²SCAN, the best at each charge that the defect held. A relaxation stops, often at its first step in the second functional, once it is predicted to gain under 4 meV more in the first or 8 meV in the second, and that gain is counted. One that runs out of steps may have up to 50 meV left. The size correction (after Kumagai and Oba) uses a static permittivity of 11.5 to 12.7 by axis.", "F₂ is taken as no richer than at 1000 K and 1 bar, and all else is at 0 K.", "The remaining notes are on the crystal's structure and ground state.", "r²SCAN puts Cu's and Ag's filled d levels too high, so such a compound's gap is typically 0.6 to 1.1 eV too narrow, and can close."], "caution": "Some of these results are doubtful; see the notes after them.", "structure": {"origin_choice": 2, "cell": {"a": 4.05, "c": 8.846}, "sites": [["Sr", "2c", 0.25, 0.25, 0.3392], ["Cu", "2a", 0.75, 0.25, 0], ["Se", "2c", 0.25, 0.25, 0.8318], ["F", "2b", 0.75, 0.25, 0.5]], "relaxed_in": "r²SCAN", "starting_structure": "a calculated one from the Materials Project"}, "values": {"host_band_gap_eV": 2.49, "stable_charges": [1, -1], "transition_levels": [{"charges": "+1/-1", "above_valence_band_eV": 1.05, "below_conduction_band_eV": 1.43}], "formation_energy_with_fermi_level_at_valence_band_top_eV": {"+1": 1.38, "-1": 3.48}, "formation_energy_with_fermi_level_in_mid_gap_eV": 2.24, "growth_for_these_energies": {"favours_the_defect": "most", "chemical_potentials_from_elements_at_0_K_eV": {"F": -4.17, "Se": -0.48}, "in_equilibrium_with": ["elemental Cu", "solid SrF₂ from the Materials Project"]}, "opposite_growth": {"chemical_potentials_from_elements_at_0_K_eV": {"F": -4.1, "Se": -0.22}, "in_equilibrium_with": ["solid SrSe from the Materials Project", "solid CuSe from our own calculations"], "adds_to_formation_energy_eV": 0.18}}, "ground_state": {"method": "r²SCAN", "program": "our DFT code", "energy_above_hull_meV_per_atom": 0, "magnetic_order": "none"}, "notes_on_the_results": {"notes": ["Aligned by the mean electrostatic potential, HSE06's valence-band top lies 0.64 eV below r²SCAN's, and its conduction-band bottom 0.09 eV above r²SCAN's, whose gap is 1.76 eV with the supercell's settings. Unless it is said below, a deep level stays put while those edges move, so its depth changes by that edge's shift.", "The level (+1/−1) takes more than one electron at once (negative U), and there the charge 0 lies 0.22 eV higher.", "At a charge of +1, it has 4 Sr at 2.56 to 3.12 Å and 4 F at 2.77 to 3.04 Å, where Se had 4 Cu at 2.51 Å and 4 Sr at 3.24 Å (of which 4 Cu are now 3.51 to 3.80 Å away), and lies 0.9 Å off the site. At a charge of −1, it has 4 F at 2.63 Å and 5 Sr at 2.71 to 2.79 Å, where Se had 4 Cu at 2.51 Å and 4 Sr at 3.24 Å (of which 4 Cu are now 3.34 to 3.58 Å away), and lies 1.5 Å off the site, and 2 Cu atoms have moved 0.8 Å off their sites.", "At a charge of 0 the defect can capture a hole from the valence-band top, which frees 1.27 eV. Its luminescence isn't settled, since its level (+1/0) turns on whether one of its orbitals moves with a band edge, which is in doubt, so these numbers are only for information. The atoms then move, by 15.9 amu^½ Å in mass-weighted distance, and give 1.02 eV to phonons, so the emission peaks at 0.25 eV. Of that relaxation, 0.10 eV is the correction for the cell's size, mostly for the ions' polarisation beyond it. The motion and its forces are only those within the cell. By the forces that set off that motion, the phonons' mean energy is 10 meV, and so the Huang–Rhys factor is 107. That makes the band 0.23 eV wide at half its height in the cold, and 0.54 eV at 300 K. The two states' parabolas cross 0.02 eV up, which is the classical barrier to capture without light. Any error in HSE06's gap passes into these energies. This capture is at the level (+1/0), 1.27 eV above the valence-band top and 1.21 eV below the conduction-band bottom. That isn't among the levels above, since the state at a charge of 0 misses being stable by 0.22 eV where it comes nearest. In that state, with one unpaired electron and 65% of the atoms' spin on four Cu and four Se, it has 4 F at 2.72 Å, 5 Sr at 2.75 to 3.05 Å and 2 Cu at 3.25 Å, where Se had 4 Cu at 2.51 Å and 4 Sr at 3.24 Å (of which 2 Cu are now 3.54 Å away), and lies 1.3 Å off the site, and 2 Cu atoms have moved 0.8 Å off their sites.", "These numbers aren't settled, and are only for information. With the Fermi level at the valence-band top, the formation energy came out at 2.65 eV at a charge of 0.", "Only the nearest neighbours are listed, so longer bonds may be left out. HSE06 often makes so wide a gap too narrow, by a few tenths of an eV or, in the widest, by over 2 eV, so levels may lie further from one edge or both than is given, and one just inside the true gap may be missed. The edges' error also passes into the formation energies of charged states, and of those with a shallow or localised carrier."]}, "run_times": {"this_property": ["Our DFT code, r²SCAN single point (8 atoms, 64 k-points): 6 s on 4 vCPUs (AMD EPYC).", "Our DFT code, HSE06 single point (8 atoms, 64 k-points): 15 s on 16 vCPUs (AMD EPYC).", "Our DFT code, r²SCAN single point with band energies (8 atoms, 128 k-points, bands at 4 k-points): 8 s on 4 vCPUs (AMD EPYC).", "Our DFT code, r²SCAN DFPT Γ-point phonons, permittivity and Born charges with their ground state (8 atoms, 100 k-points, further k-points of its own for the field's response): 36 s on 16 vCPUs (AMD EPYC).", "pydefect, finite-size charge corrections, 12 runs: 2 to 4 s each on 4 vCPUs (Intel Xeon), summing to 31 s.", "Its runs, timed or not, include those on the perfect crystal, and any on an element, but not those behind its hull of competing phases."]}}